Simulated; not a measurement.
{"formula": "Ba2Ag3SnBi4", "space_group": "P-4m2", "property": "Mössbauer parameters", "of": {"nucleus": "119Sn"}, "method": {"name": "r²SCAN+rVV10", "program": "dft", "known_error": "In our tests its isomer shifts missed 27 measured ones by 0.12 mm/s on average, and its splittings were typically a quarter off, and too large for tin(II)."}, "notes": ["The parameters are for atoms at rest. Velocities are for the γ ray of 23.87 keV. The splitting has the sign of eQVzz, for the excited level's tabulated quadrupole moment Q of −132 mb (Stone, IAEA, INDC(NDS)-0833, 2021).", "The isomer shift is against CaSnO₃ or SnO₂, from the density at the nucleus by a straight line that is fitted to the measured shifts of 27 sites. How well it ranks similar crystals hasn't been tested.", "Spin–orbit coupling is left out, which can move the gradients at and beside Sn and Bi. In our tests it moved some heavy elements' by next to nothing, and Bi's in Bi₂Se₃ by over half."], "structure": {"cell": {"a": 5.206, "c": 11.247}, "sites": [["Ba", "2g", 0, 0.5, 0.2553], ["Ag", "1a", 0, 0, 0], ["Ag", "2g", 0, 0.5, 0.6179], ["Sn", "1b", 0.5, 0.5, 0], ["Bi", "1c", 0.5, 0.5, 0.5], ["Bi", "1d", 0, 0, 0.5], ["Bi", "2g", 0, 0.5, 0.8683]], "relaxed_in": "r²SCAN+rVV10", "starting_structure": "a calculated one from the Alexandria database"}, "values": {"sites": {"Sn": {"isomer_shift_mm_per_s": 2.65, "quadrupole_splitting_mm_per_s": 1.44, "Vzz_1e21_V_per_m2": -17.3, "asymmetry": 0, "Vzz_axis": "along c"}}}, "ground_state": {"method": "r²SCAN+rVV10", "program": "dft", "energy_above_hull_meV_per_atom": 64, "magnetic_order": "none"}, "notes_on_the_results": {"notes": ["By Löwdin's projections, Sn's valence shell holds 1.57 s and 2.48 p electrons, of which the p orbital along the axis of Vzz holds 0.97 electrons, and the two across it 0.76 each on average. These counts move charge from anions to cations, so they compare only between sites with like neighbours, and to about 0.03 electron. In our tests such counts followed large changes of a gradient, but not always those of about 10%. In a few test crystals an s electron was worth about +3.6 mm/s of shift, and a p electron −0.4."]}, "run_times": {"this_property": ["r²SCAN+rVV10 single point with electric field gradients, 2 runs (10 atoms): 25 s (576 k-points) and 33 s (1,210 k-points) on 16 vCPUs (AMD EPYC).", "r²SCAN+rVV10 single point (10 atoms, 294 k-points): 48 s on 4 vCPUs (AMD EPYC).", "Together these used 19 vCPU-minutes."]}}